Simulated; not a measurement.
{"step": "CH3CHCH* → CH3CCH* + H*", "face": "C49-TiSi₂(021)", "about": "Part of a network of reactions for the thermal atomic layer deposition of TiSi2 on itself. The slab was cut from the crystal at rev-vdW-DF2's lattice (a = 3.537, b = 13.585, c = 3.572 Å), and is 8.6 Å thick, with its lowest 56% of atoms held and Si outermost. In rev-vdW-DF2 it had the lowest surface energy, by only 0.1%, of 34 endings of 9 low-index faces that aren't polar, each in its smallest cell, at chemical potentials midway between those of the film's equilibria with its two neighbouring solids. In rev-vdW-DF2's tests of this slab with Cl, CO and an adatom, a finer k-mesh than the energies' moved an energy of adsorption by up to 0.010 eV (0.7%), a wider cell (where the site was the same) by 0.01 eV (0.8%), and more held layers by 0.04 eV (3.3%), where the percentages are of those energies' mean size. By rev-vdW-DF2's static energies this ending would take up more Si even at the film's Si-poor limit, so a lone fragment here binds to a face that would probably be partly covered. The solid TiSi2 of a cycle's reactions is the usual form, against which this one's static energy is -0.015 eV an atom in rev-vdW-DF2. The film is taken to be this form of the crystal, though it may grow in another, or be amorphous.", "method": "Plane-wave PAW DFT in our DFT code. rev-vdW-DF2 made the structures and vibrations, from starts that learned potentials proposed, and r²SCAN+rVV10, optB88-vdW and RPBE are single points on those structures. optB88-vdW is close kin to rev-vdW-DF2, so their agreement shows little, and RPBE has no dispersion, so it binds large fragments too weakly. A star marks what is adsorbed. Each fragment is alone in its cell on a clean face, where a film that grows is crowded and rough. Energies are electronic, with no zero-point energy unless they say so. The slab is Ti30Si60, with its lowest 50 atoms held, in a cell of 1.36 nm² by 25 Å, with a dipole correction. Its k-mesh is 2×2 shifted for structures and 3×3 for energies, which are extrapolated from a Gaussian smearing of 0.2 eV. Each energy had a search for lower electronic states. rev-vdW-DF2's also tested for a magnet, and the other methods have spin only where it found one. Wavenumbers are with the slab held still, so by the reduced mass the stretch of a bond to one of its atoms is too low, by up to about half where that atom is much the lighter. Reactants and products are each at their lowest found, and apart, from runs that aren't among those timed here. Atoms count as bonded within 1.22 times the sum of their covalent radii plus 0.1 Å, and hollows of different stacking aren't told apart.", "search": "The learned potential PET-MAD began 18 scans and 40 guesses with the bonds half made, and refined the lowest, which it also tried at 24 other places. Another learned potential climbed from 32 copies of the lowest tops. DFT tried 3 of the lowest paths, and a lower one may exist. Moves between sites and conformers are taken to be faster than the step. One calculator jumped between all these structures, which is the likely cause of any warning on its trajectory's energy.", "known_errors": ["Against 15 barriers of small molecules on Ru, Rh, Ir and NiAl, derived from measurements (three are those of functionals that match molecular beams, one of them RPBE), the mean absolute error was 0.41 eV (46% of the mean size) in rev-vdW-DF2, 0.50 (55%) in r²SCAN+rVV10, 0.35 (39%) in optB88-vdW and 0.16 (18%) in RPBE. On average rev-vdW-DF2 put the 7 from the gas 0.56 eV (77%) too low, the 5 splittings on the surface 0.29 eV (31%) too low and the 3 recombinations 0.28 eV (22%) too high. In rev-vdW-DF2, 29 differences between them of over 0.2 eV (0.87 on average) were 58% off, and 86% had the right sign. So rev-vdW-DF2 missed our pass mark (0.2 eV and 25%, with differences under 50% off and 85% right in sign). RPBE met it. Trends between faces are barely tested. No measured case had a halogen, a precursor or a large ligand, or was on Mo or a silicide.", "A random 162 steps were searched again on PET-MAD alone, about three times as hard and from another seed. In rev-vdW-DF2 its top was over 0.1 eV lower (about 14% of a typical barrier) in 24, and that much higher in 11. Only 10 of the lower ones were converged saddles that lead to the products, and those were at most 0.5 eV lower.", "As a test of the program alone, VASP made r²SCAN+rVV10 single points on the same structures for 1099 steps of smaller fragments without spin. Its barriers differed from our DFT code's by a mean 0.004 eV (0.6% of their mean size), and by at most 0.03."], "outcome": "The top is a saddle that was converged on DFT's forces, with a negative curvature along its mode. DFT relaxations from its two sides gave the structures before and after it. Those could stop at 0.05 eV/Å, so either may be a shelf and no true minimum.", "top_above_the_reactants_eV": {"rev-vdW-DF2": 0.96, "r²SCAN+rVV10": 1.03, "optB88-vdW": 1.06, "RPBE": 1.2, "range": "0.24 eV, 23% of their mean size (0.10 eV without RPBE)"}, "reaction_energy_eV": {"rev-vdW-DF2": 0.26, "r²SCAN+rVV10": 0.19, "optB88-vdW": 0.3, "RPBE": 0.38, "range": "0.19 eV, 67% of their mean size (0.11 eV without RPBE)", "signs": "agree"}, "rates": {"about": "By transition-state theory, at kT/h over the highest in free energy of the top and the two sides, with no tunnelling, diffusion or count of equivalent paths. Where two fragments meet, a constant is per site, and is to be multiplied by both coverages. The adsorbate's atoms vibrate harmonically on a rigid slab, with imaginary modes and those under 50 cm⁻¹ raised to that, which understates the entropy of what is loosely bound.", "°C": [200, 300, 400], "forward": {"rev-vdW-DF2_zero_point_change_to_the_top_eV": -0.19, "rev-vdW-DF2_prefactor_over_the_top_at_300_°C_per_s": "1.9e+12", "log10_rate_constant_per_s": {"rev-vdW-DF2": [4.0, 5.5, 6.6], "r²SCAN+rVV10": [3.3, 4.9, 6.1], "optB88-vdW": [3.0, 4.6, 5.8], "RPBE": [1.5, 3.4, 4.8], "range": [2.5, 2.1, 1.8], "range_without_RPBE": [1.0, 0.9, 0.8]}}, "backward": {"rev-vdW-DF2_zero_point_change_to_the_top_eV": -0.06, "rev-vdW-DF2_prefactor_over_the_top_at_300_°C_per_s": "6.7e+12", "log10_rate_constant_per_s": {"rev-vdW-DF2": [6.0, 7.2, 8.1], "r²SCAN+rVV10": [4.5, 6.0, 7.1], "optB88-vdW": [5.4, 6.7, 7.7], "RPBE": [4.7, 6.2, 7.2], "range": [1.5, 1.2, 1.0], "range_without_RPBE": [1.5, 1.2, 1.0]}}}, "in_rev-vdW-DF2": {"apart": {"CH3CHCH*": "C to 1 Si and 1 Ti", "CH3CCH*": "C to 1 Si and 1 Ti (×2)", "H*": "H to 1 Si"}, "along_the_path": {"before": {"eV_against_the_top_on_the_structures_mesh": -0.94, "parting_C3–H4_Å": 1.09, "bonded": "C to 1 Si and 1 Ti"}, "top": {"eV_against_the_top_on_the_structures_mesh": 0.0, "parting_C3–H4_Å": 1.65, "bonded": "C to 1 Si and 1 Ti; C to 1 Si and 2 Ti; H to 1 Si and 1 Ti"}, "after": {"eV_against_the_top_on_the_structures_mesh": -0.18, "parting_C3–H4_Å": 2.46, "bonded": "C to 1 Si and 1 Ti; C to 1 Si and 2 Ti; H to 1 Si and 1 Ti"}}, "at_the_top": {"bonds_to_the_slab_Å": {"C1–Si(s)": [1.88], "C1–Ti(s)": [2.19], "C3–Si(s)": [2.1], "C3–Ti(s)": [2.46, 2.49], "H4–Si(s)": [1.75], "H4–Ti(s)": [1.92]}, "own_bonds_Å": {"C1–H2": 1.1, "C1–C3": 1.48, "C3–C5": 1.55, "C5–H6": 1.1, "C5–H7": 1.1, "C5–H8": 1.1}, "bader_charge_e": -1.86, "bader_charges_e": {"C1": -0.96, "H2": 0.04, "C3": -0.68, "H4": -0.32, "C5": 0.02, "H6": 0.02, "H7": 0.02, "H8": 0.01}, "work_function_eV": {"clean": 4.95, "with_it": 4.54}, "d_band_centre_of_the_bonded_atoms_when_clean_eV": 1.01, "largest_move_of_a_slab_atom_Å": 0.18, "wavenumbers_cm-1": "826i 129 202 235 275 319 337 488 624 707 868 952 980 1013 1079 1165 1281 1347 1421 1429 2912 2976 2981 2997", "structure_Å": "C1 0.00 0.00 0.77; H2 0.49 -0.35 1.69; C3 -0.29 1.45 0.76; H4 -1.90 1.46 0.42; C5 -0.37 1.99 2.21; H6 -1.25 1.55 2.70; H7 0.52 1.71 2.79; H8 -0.48 3.09 2.25; Ti(s) 1.12 0.55 -1.04; Si(s) -0.67 -1.36 -0.34; Ti(s) -1.52 2.70 -1.00; Si(s) 0.95 2.96 0.00; Si(s) -3.29 0.79 -0.41"}}, "run_times": ["a search for a fragment's poses with the learned potential PET-MAD (98 atoms): 928 s on 16 vCPUs (Intel Xeon).", "a search for a step's saddles with the learned potential PET-MAD (98 atoms): 449 s on 16 vCPUs (AMD EPYC).", "rev-vdW-DF2 search for a saddle and its ends in our DFT code, with the learned potential PET-MAD choosing the steps, 2 runs (98 atoms): 493 to 869 s each on 16 vCPUs (Intel Xeon).", "rev-vdW-DF2 relaxation of a slab in our DFT code (90 atoms): 52 s on 16 vCPUs (Intel Xeon).", "rev-vdW-DF2 single point on a slab in our DFT code, with a search for lower electronic states, 3 runs (90 to 98 atoms): 31 to 332 s each on 16 vCPUs (AMD EPYC, Intel Xeon).", "r²SCAN+rVV10 single point on a slab in our DFT code, with a search for lower electronic states, 2 runs (90 to 98 atoms): 119 to 321 s each on 16 vCPUs (AMD EPYC, Intel Xeon).", "optB88-vdW single point on a slab in our DFT code, with a search for lower electronic states, 2 runs (90 to 98 atoms): 33 to 50 s each on 16 vCPUs (AMD EPYC).", "RPBE single point on a slab in our DFT code, with a search for lower electronic states, 2 runs (90 to 98 atoms): 44 to 52 s each on 16 vCPUs (AMD EPYC, Intel Xeon).", "searches for saddles and their ends with a learned potential, and not DFT (98 atoms): 20 s on one shared H100.", "rev-vdW-DF2 force constants of an adsorbate by finite differences in our DFT code, 2 runs (98 atoms): 352 to 1,617 s each on 16 vCPUs (AMD EPYC, Intel Xeon)."]}